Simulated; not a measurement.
{"formula": "UCu4Ag", "space_group": "F-43m", "property": "a calculation that gave no result", "of": {"calculation": "a slab", "settings": {"faces": 3, "most_electrons": 2100, "hybrid_electrons": 1200, "states": true, "thickness": 12, "hybrid": false}, "face": "(1 0 0)", "cut": "1 of 2"}, "method": {"name": "a slab, for the crystal as relaxed in r²SCAN", "program": "dft"}, "notes": ["The remaining notes are on the crystal's structure and ground state.", "A partly filled 5f shell has several states in r²SCAN, and a calculation can end in one that is up to 0.1 eV per atom above the lowest, with another gap and another ranking of the magnetic orders. In our tests, r²SCAN's volumes for metals with moments on uranium ran from 4% too small to 7% too large.", "DFT can miss strong correlation in the 5f bands of uranium, so the real states at the Fermi level may be quite different.", "r²SCAN can give a metal moments that are too large, or that the real one lacks, and can choose the wrong order."], "caution": "The crystal's structure or ground state is in some doubt; see the notes after the results.", "structure": {"cell": {"a": 7.143}, "sites": [["U", "4a", 0, 0, 0], ["Cu", "16e", 0.6237, 0.6237, 0.6237], ["Ag", "4c", 0.25, 0.25, 0.25]], "relaxed_in": "r²SCAN", "starting_structure": "a calculated one from the Materials Project"}, "ground_state": {"method": "r²SCAN", "program": "dft", "energy_above_hull_meV_per_atom": 0, "magnetic_order": "antiferromagnetic"}, "notes_on_the_results": {"notes": ["The slab of (1 0 0) gave no values. A run needed more time or memory than it was given.", "The remaining notes are on the crystal's structure and ground state.", "The ground state's moments on uranium are the spins alone, without the orbital moments that spin–orbit coupling brings. The real moments on uranium, and their order, may be quite different, and in many such metals they vanish."]}, "run_times": {"this_calculation": ["The learned potential PET-OMat, first guess at the structure, which DFT may not use (24 atoms): 12 s on 4 vCPUs (Intel Xeon).", "The learned potential PET-OMat, screening and relaxations of candidate slabs, 3 runs (at most 96 atoms): from 54 s (1 face) to 2.0 min (5 faces) on 16 vCPUs (Intel Xeon), summing to 4.0 min.", "r²SCAN relaxation in a fixed cell, with its SCF unconverged, 2 runs (72 atoms, 20 k-points, spin-polarised, cell with vacuum): 2.4 to 5.1 h each on 16 vCPUs (AMD EPYC).", "r²SCAN relaxation in a fixed cell, out of memory (72 atoms, 20 k-points, spin-polarised, cell with vacuum): 2 s on 32 vCPUs (AMD EPYC).", "r²SCAN relaxation in a fixed cell (72 atoms, 20 k-points, spin-polarised, cell with vacuum, 5 steps): 36 min on 32 vCPUs (Intel Xeon).", "r²SCAN relaxation in a fixed cell, 4 runs (spin-polarised, cell with vacuum): from 7.1 min (48 atoms, 36 k-points, 4 steps) to 49 min (72 atoms, 25 k-points, 7 steps) on 16 vCPUs, summing to 95 min.", "r²SCAN single point, 6 runs (spin-polarised): from 16 min (24 atoms, 640 k-points) to 55 min (24 atoms, 672 k-points) on 16 vCPUs, summing to 2.9 h.", "r²SCAN single point (72 atoms, 49 k-points, spin-polarised, cell with vacuum): 55 min on 32 vCPUs (Intel Xeon).", "r²SCAN single point, with its SCF unconverged, 2 runs (48 atoms, 64 k-points, spin-polarised, cell with vacuum): 1.9 to 5.0 h each on 32 vCPUs (Intel Xeon).", "r²SCAN single point, out of memory (48 atoms, 64 k-points, spin-polarised, cell with vacuum): 2 s on 32 vCPUs (Intel Xeon).", "Together these used 459 vCPU-hours."]}}